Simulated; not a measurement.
{"material": "amorphous Ho₀.₉Ga₀.₁O₁.₅ on GaN", "family": "amorphous insulators on GaN and silicon carbide", "design": {"channel": "GaN", "host": "Ho", "guest": "Ga", "share": 0.1, "nitrogen": 0}, "what": "one periodic stack of amorphous Ho₀.₉Ga₀.₁O₁.₅ and GaN(0001), with two interfaces", "formula": "Ga124Ho38H18N120O72", "method": "Quenched from the melt with the learned potential PET-MAD, and partly relaxed in r²SCAN (our DFT code) with the channel's inner planes held. The barriers use this stack's line-up, HSE06 edges for the channel, and dielectric-dependent PBE0 edges for the vibrating glass. The channel is two mirrored halves, whose backs are capped with hydrogen and face each other across a gap.", "check_against_measurements": {"summary": "Barriers for holes were compared with 18 photoemission values from three groups, mostly of simple oxides on GaN. A change of insulator within one group's values was 0.63 eV off, against 1.03 eV for predicting no change, but among the metal oxides alone it was hardly better than predicting no change. Barriers for electrons failed the same check (1.6 eV off, no better than no change), and oxynitrides, the interface's own dipole and the other properties are unchecked.", "properties": {"barrier for holes": {"bar": "missed, with an error in a change of 0.63 eV, where 0.5 was allowed and predicting no change gives 1.03", "least_change_taken_as_resolved": "0.65 eV"}}, "failed": {"barrier for electrons": "an error in a change of 1.63 eV, against a bar of 0.50 and 1.60 for predicting no change"}}, "known_limit": "Against 12 measured cases on GaN and SiC, ten of this method's conduction edges were within about 0.8 eV, as often high as low. MgO's was about 3 eV too low, and that of an oxide of Al and Ti 1.5 eV too high. So a change in the barrier for electrons between insulators was no better than predicting none. Where our DFT code holds a lanthanide's 4f shell in the core, it uses pslibrary's PAW files with an added f projector. That projector was set by agreement with VASP, so a repeat in VASP isn't wholly independent.", "caveats": ["The learned potential treated Ho as Y. DFT has Ho with its 4f shell in the core, so the edges leave out any 4f levels.", "By our own rule, a cell is partly crystallised if its cations' strongest Bragg peak is over half a perfect crystal's. Glassy ones have 0.15 to 0.4 of it, and some lie between.", "The hybrid's gaps of these glasses can miss those of real films by about 2 eV either way. Silica's is 9.9 eV against a measured 8.9 (Afanas'ev and Stesmans, 2000), and MgO's barriers on GaN are 2.3 eV for holes and 0.1 for electrons, against a measured 1.2 and 2.8 (Supardan and colleagues, 2019)."], "quench_ps": 13.8, "partly_crystallised": false, "strongest_bragg_peak_of_the_cations": 0.29, "barriers_ev": {"electrons": 1.475, "holes": 0.885}, "r2scan_gap_at_one_k_point_ev": 2.327, "largest_force_left_ev_angstrom": 0.099, "structure_from_learned_potential": {"lattice_angstrom": [[9.567, 5.524, 0.0], [-9.567, 5.524, 0.0], [0.0, 0.0, 46.007]], "sites_fractional": [["Ga", 0.9999, 0.504, 0.6094], ["Ga", 0.1722, 0.8368, 0.6085], ["Ga", 0.9981, 0.0001, 0.6143], ["Ga", 0.1637, 0.3362, 0.6103], ["Ga", 0.3338, 0.6688, 0.6094], ["Ga", 0.3311, 0.1674, 0.6095], ["Ga", 0.4971, 0.5008, 0.6097], ["Ga", 0.6667, 0.8292, 0.6121], ["Ga", 0.4996, 0.0, 0.6106], ["Ga", 0.6643, 0.3335, 0.6015], ["Ga", 0.8284, 0.666, 0.6064], ["Ga", 0.8337, 0.1749, 0.6137], ["N", 0.1671, 0.6684, 0.5952], ["N", 0.3368, 0.0043, 0.5952], ["N", 0.1619, 0.1669, 0.5974], ["N", 0.3306, 0.5, 0.5957], ["N", 0.5024, 0.8348, 0.5966], ["N", 0.4976, 0.334, 0.5949], ["N", 0.6618, 0.6656, 0.5946], ["N", 0.8322, 0.0034, 0.5992], ["N", 0.6668, 0.1668, 0.5964], ["N", 0.833, 0.4993, 0.5945], ["N", 0.001, 0.8367, 0.5967], ["N", 0.9977, 0.3354, 0.5963], ["Ga", 0.1672, 0.667, 0.5531], ["Ga", 0.3342, 0.0006, 0.5532], ["Ga", 0.1648, 0.1661, 0.5543], ["Ga", 0.3325, 0.4999, 0.5535], ["Ga", 0.5007, 0.8332, 0.554], ["Ga", 0.4978, 0.3335, 0.5523], ["Ga", 0.6652, 0.667, 0.5529], ["Ga", 0.8335, 0.0004, 0.5553], ["Ga", 0.6671, 0.1642, 0.553], ["Ga", 0.8354, 0.5013, 0.5519], ["Ga", 0.0012, 0.8355, 0.5538], ["Ga", 0.9995, 0.333, 0.5539], ["N", 0.0, 0.5, 0.5395], ["N", 0.1667, 0.8333, 0.5395], ["N", 0.0, 0.0, 0.5395], ["N", 0.1667, 0.3333, 0.5395], ["N", 0.3333, 0.6667, 0.5395], ["N", 0.3333, 0.1667, 0.5395], ["N", 0.5, 0.5, 0.5395], ["N", 0.6667, 0.8333, 0.5395], ["N", 0.5, 0.0, 0.5395], ["N", 0.6667, 0.3333, 0.5395], ["N", 0.8333, 0.6667, 0.5395], ["N", 0.8333, 0.1667, 0.5395], ["Ga", 0.0, 0.5, 0.497], ["Ga", 0.1667, 0.8333, 0.497], ["Ga", 0.0, 0.0, 0.497], ["Ga", 0.1667, 0.3333, 0.497], ["Ga", 0.3333, 0.6667, 0.497], ["Ga", 0.3333, 0.1667, 0.497], ["Ga", 0.5, 0.5, 0.497], ["Ga", 0.6667, 0.8333, 0.497], ["Ga", 0.5, 0.0, 0.497], ["Ga", 0.6667, 0.3333, 0.497], ["Ga", 0.8333, 0.6667, 0.497], ["Ga", 0.8333, 0.1667, 0.497], ["N", 0.1667, 0.6667, 0.483], ["N", 0.3333, 1.0, 0.483], ["N", 0.1667, 0.1667, 0.483], ["N", 0.3333, 0.5, 0.483], ["N", 0.5, 0.8333, 0.483], ["N", 0.5, 0.3333, 0.483], ["N", 0.6667, 0.6667, 0.483], ["N", 0.8333, 1.0, 0.483], ["N", 0.6667, 0.1667, 0.483], ["N", 0.8333, 0.5, 0.483], ["N", 0.0, 0.8333, 0.483], ["N", 1.0, 0.3333, 0.483], ["Ga", 0.1667, 0.6667, 0.4405], ["Ga", 0.3333, 1.0, 0.4405], ["Ga", 0.1667, 0.1667, 0.4405], ["Ga", 0.3333, 0.5, 0.4405], ["Ga", 0.5, 0.8333, 0.4405], ["Ga", 0.5, 0.3333, 0.4405], ["Ga", 0.6667, 0.6667, 0.4405], ["Ga", 0.8333, 1.0, 0.4405], ["Ga", 0.6667, 0.1667, 0.4405], ["Ga", 0.8333, 0.5, 0.4405], ["Ga", 0.0, 0.8333, 0.4405], ["Ga", 1.0, 0.3333, 0.4405], ["N", 0.0, 0.5, 0.4266], ["N", 0.1667, 0.8333, 0.4266], ["N", 0.0, 0.0, 0.4266], ["N", 0.1667, 0.3333, 0.4266], ["N", 0.3333, 0.6667, 0.4266], ["N", 0.3333, 0.1667, 0.4266], ["N", 0.5, 0.5, 0.4266], ["N", 0.6667, 0.8333, 0.4266], ["N", 0.5, 0.0, 0.4266], ["N", 0.6667, 0.3333, 0.4266], ["N", 0.8333, 0.6667, 0.4266], ["N", 0.8333, 0.1667, 0.4266], ["Ga", 0.0, 0.5, 0.3841], ["Ga", 0.1667, 0.8333, 0.3841], ["Ga", 0.0, 0.0, 0.3841], ["Ga", 0.1667, 0.3333, 0.3841], ["Ga", 0.3333, 0.6667, 0.3841], ["Ga", 0.3333, 0.1667, 0.3841], ["Ga", 0.5, 0.5, 0.3841], ["Ga", 0.6667, 0.8333, 0.3841], ["Ga", 0.5, 0.0, 0.3841], ["Ga", 0.6667, 0.3333, 0.3841], ["Ga", 0.8333, 0.6667, 0.3841], ["Ga", 0.8333, 0.1667, 0.3841], ["N", 0.1667, 0.6667, 0.3701], ["N", 0.3333, 1.0, 0.3701], ["N", 0.1667, 0.1667, 0.3701], ["N", 0.3333, 0.5, 0.3701], ["N", 0.5, 0.8333, 0.3701], ["N", 0.5, 0.3333, 0.3701], ["N", 0.6667, 0.6667, 0.3701], ["N", 0.8333, 1.0, 0.3701], ["N", 0.6667, 0.1667, 0.3701], ["N", 0.8333, 0.5, 0.3701], ["N", 0.0, 0.8333, 0.3701], ["N", 1.0, 0.3333, 0.3701], ["H", 0.3333, 1.0, 0.348], ["H", 0.1667, 0.1667, 0.348], ["H", 0.3333, 0.5, 0.348], ["H", 0.5, 0.8333, 0.348], ["H", 0.6667, 0.6667, 0.348], ["H", 0.6667, 0.1667, 0.348], ["H", 0.8333, 0.5, 0.348], ["H", 0.0, 0.8333, 0.348], ["H", 1.0, 0.3333, 0.348], ["Ga", 0.0072, 0.499, 0.0022], ["Ga", 0.1663, 0.8284, 0.9998], ["Ga", 0.0134, 0.9999, 0.9999], ["Ga", 0.1621, 0.3246, 0.9972], ["Ga", 0.337, 0.6679, 0.9989], ["Ga", 0.3389, 0.1718, 0.9983], ["Ga", 0.5, 0.499, 0.9989], ["Ga", 0.6751, 0.8385, 0.9961], ["Ga", 0.4977, 0.0008, 0.9985], ["Ga", 0.6684, 0.3307, 0.0031], ["Ga", 0.8334, 0.6656, 0.0093], ["Ga", 0.833, 0.1627, 0.0013], ["N", 0.1715, 0.6666, 0.0145], ["N", 0.3304, 0.9995, 0.0133], ["N", 0.1735, 0.1687, 0.0142], ["N", 0.3316, 0.4965, 0.0125], ["N", 0.507, 0.8356, 0.0123], ["N", 0.5039, 0.3366, 0.0144], ["N", 0.6665, 0.6685, 0.0129], ["N", 0.8408, 0.9983, 0.0129], ["N", 0.6658, 0.1619, 0.0147], ["N", 0.8379, 0.5004, 0.0154], ["N", 0.002, 0.83, 0.0154], ["N", 0.0003, 0.3293, 0.0145], ["Ga", 0.1682, 0.6674, 0.0566], ["Ga", 0.3334, 0.0007, 0.0557], ["Ga", 0.1684, 0.168, 0.056], ["Ga", 0.332, 0.4989, 0.0553], ["Ga", 0.5011, 0.834, 0.0552], ["Ga", 0.4992, 0.3334, 0.0565], ["Ga", 0.6637, 0.6672, 0.0568], ["Ga", 0.8341, 0.9991, 0.0557], ["Ga", 0.666, 0.1646, 0.0568], ["Ga", 0.8341, 0.4984, 0.0581], ["Ga", 0.0028, 0.8356, 0.0578], ["Ga", 0.0009, 0.3321, 0.0566], ["N", 0.0, 0.5, 0.0704], ["N", 0.1667, 0.8333, 0.0704], ["N", 0.0, 0.0, 0.0704], ["N", 0.1667, 0.3333, 0.0704], ["N", 0.3333, 0.6667, 0.0704], ["N", 0.3333, 0.1667, 0.0704], ["N", 0.5, 0.5, 0.0704], ["N", 0.6667, 0.8333, 0.0704], ["N", 0.5, 0.0, 0.0704], ["N", 0.6667, 0.3333, 0.0704], ["N", 0.8333, 0.6667, 0.0704], ["N", 0.8333, 0.1667, 0.0704], ["Ga", 0.0, 0.5, 0.1129], ["Ga", 0.1667, 0.8333, 0.1129], ["Ga", 0.0, 0.0, 0.1129], ["Ga", 0.1667, 0.3333, 0.1129], ["Ga", 0.3333, 0.6667, 0.1129], ["Ga", 0.3333, 0.1667, 0.1129], ["Ga", 0.5, 0.5, 0.1129], ["Ga", 0.6667, 0.8333, 0.1129], ["Ga", 0.5, 0.0, 0.1129], ["Ga", 0.6667, 0.3333, 0.1129], ["Ga", 0.8333, 0.6667, 0.1129], ["Ga", 0.8333, 0.1667, 0.1129], ["N", 0.1667, 0.6667, 0.1268], ["N", 0.3333, 1.0, 0.1268], ["N", 0.1667, 0.1667, 0.1268], ["N", 0.3333, 0.5, 0.1268], ["N", 0.5, 0.8333, 0.1268], ["N", 0.5, 0.3333, 0.1268], ["N", 0.6667, 0.6667, 0.1268], ["N", 0.8333, 1.0, 0.1268], ["N", 0.6667, 0.1667, 0.1268], ["N", 0.8333, 0.5, 0.1268], ["N", 0.0, 0.8333, 0.1268], ["N", 1.0, 0.3333, 0.1268], ["Ga", 0.1667, 0.6667, 0.1694], ["Ga", 0.3333, 1.0, 0.1694], ["Ga", 0.1667, 0.1667, 0.1694], ["Ga", 0.3333, 0.5, 0.1694], ["Ga", 0.5, 0.8333, 0.1694], ["Ga", 0.5, 0.3333, 0.1694], ["Ga", 0.6667, 0.6667, 0.1694], ["Ga", 0.8333, 1.0, 0.1694], ["Ga", 0.6667, 0.1667, 0.1694], ["Ga", 0.8333, 0.5, 0.1694], ["Ga", 0.0, 0.8333, 0.1694], ["Ga", 1.0, 0.3333, 0.1694], ["N", 0.0, 0.5, 0.1833], ["N", 0.1667, 0.8333, 0.1833], ["N", 0.0, 0.0, 0.1833], ["N", 0.1667, 0.3333, 0.1833], ["N", 0.3333, 0.6667, 0.1833], ["N", 0.3333, 0.1667, 0.1833], ["N", 0.5, 0.5, 0.1833], ["N", 0.6667, 0.8333, 0.1833], ["N", 0.5, 0.0, 0.1833], ["N", 0.6667, 0.3333, 0.1833], ["N", 0.8333, 0.6667, 0.1833], ["N", 0.8333, 0.1667, 0.1833], ["Ga", 0.0, 0.5, 0.2258], ["Ga", 0.1667, 0.8333, 0.2258], ["Ga", 0.0, 0.0, 0.2258], ["Ga", 0.1667, 0.3333, 0.2258], ["Ga", 0.3333, 0.6667, 0.2258], ["Ga", 0.3333, 0.1667, 0.2258], ["Ga", 0.5, 0.5, 0.2258], ["Ga", 0.6667, 0.8333, 0.2258], ["Ga", 0.5, 0.0, 0.2258], ["Ga", 0.6667, 0.3333, 0.2258], ["Ga", 0.8333, 0.6667, 0.2258], ["Ga", 0.8333, 0.1667, 0.2258], ["N", 0.1667, 0.6667, 0.2397], ["N", 0.3333, 1.0, 0.2397], ["N", 0.1667, 0.1667, 0.2397], ["N", 0.3333, 0.5, 0.2397], ["N", 0.5, 0.8333, 0.2397], ["N", 0.5, 0.3333, 0.2397], ["N", 0.6667, 0.6667, 0.2397], ["N", 0.8333, 1.0, 0.2397], ["N", 0.6667, 0.1667, 0.2397], ["N", 0.8333, 0.5, 0.2397], ["N", 0.0, 0.8333, 0.2397], ["N", 1.0, 0.3333, 0.2397], ["H", 0.3333, 1.0, 0.2619], ["H", 0.1667, 0.1667, 0.2619], ["H", 0.3333, 0.5, 0.2619], ["H", 0.5, 0.8333, 0.2619], ["H", 0.6667, 0.6667, 0.2619], ["H", 0.6667, 0.1667, 0.2619], ["H", 0.8333, 0.5, 0.2619], ["H", 0.0, 0.8333, 0.2619], ["H", 1.0, 0.3333, 0.2619], ["O", 0.996, 0.4851, 0.9623], ["Ho", 0.2455, 0.7245, 0.7301], ["Ho", 0.4946, 0.5994, 0.7431], ["O", 0.1442, 0.3037, 0.9575], ["Ho", 0.4591, 0.2475, 0.8568], ["O", 0.2415, 0.1164, 0.7755], ["Ho", 0.978, 0.6351, 0.9351], ["O", 0.1117, 0.5104, 0.7025], ["O", 0.8407, 0.2128, 0.6532], ["O", 0.5045, 0.9207, 0.8162], ["O", 0.9302, 0.4134, 0.8569], ["O", 0.41, 0.6782, 0.7117], ["O", 0.2437, 0.0819, 0.8944], ["Ga", 0.7514, 0.8875, 0.7357], ["Ho", 0.7907, 0.206, 0.8811], ["O", 0.2216, 0.446, 0.8904], ["O", 0.5014, 0.9979, 0.6504], ["O", 0.4553, 0.3829, 0.8943], ["Ho", 0.7013, 0.7228, 0.9168], ["O", 0.4903, 0.4609, 0.7063], ["O", 0.0315, 0.5802, 0.7511], ["Ho", 0.0651, 0.3623, 0.7445], ["O", 0.0514, 0.0378, 0.8465], ["Ho", 0.1548, 0.5771, 0.8689], ["O", 0.3055, 0.3321, 0.842], ["O", 0.7985, 0.8885, 0.8127], ["O", 0.8426, 0.293, 0.7865], ["O", 0.6585, 0.9588, 0.8917], ["O", 0.4972, 0.5784, 0.8102], ["Ho", 0.4516, 0.5533, 0.8653], ["O", 0.01, 0.5219, 0.6494], ["O", 0.3446, 0.873, 0.9049], ["Ho", 0.1067, 0.8888, 0.8678], ["O", 0.4584, 0.2221, 0.8108], ["O", 0.8163, 0.1235, 0.8381], ["O", 0.3341, 0.1747, 0.6491], ["O", 0.8735, 0.2489, 0.7171], ["Ho", 0.3327, 0.3356, 0.7941], ["O", 0.5737, 0.1166, 0.7702], ["Ga", 0.8401, 0.3247, 0.9484], ["O", 0.3765, 0.1953, 0.9589], ["O", 0.8149, 0.6435, 0.6451], ["Ga", 0.1673, 0.5205, 0.6647], ["O", 0.9586, 0.158, 0.894], ["O", 0.3435, 0.6689, 0.9592], ["O", 0.8267, 0.1623, 0.9604], ["O", 0.4844, 0.6606, 0.9093], ["O", 0.8568, 0.5971, 0.698], ["O", 0.1887, 0.8497, 0.6484], ["Ho", 0.9257, 0.1246, 0.6829], ["O", 0.1231, 0.2289, 0.7115], ["Ho", 0.3138, 0.3207, 0.6774], ["Ho", 0.8265, 0.5337, 0.8714], ["Ho", 0.283, 0.9937, 0.936], ["O", 0.0511, 0.8452, 0.7768], ["Ho", 0.8261, 0.9455, 0.8626], ["O", 0.7186, 0.9702, 0.7037], ["Ho", 0.6657, 0.3441, 0.7908], ["O", 0.6638, 0.44, 0.8383], ["O", 0.2904, 0.5039, 0.7648], ["O", 0.6955, 0.3412, 0.964], ["O", 0.5093, 0.5054, 0.9586], ["O", 0.1378, 0.8022, 0.9603], ["Ho", 0.8686, 0.4086, 0.6884], ["O", 0.5758, 0.1595, 0.8739], ["O", 0.3724, 0.6954, 0.8532], ["O", 0.7636, 0.57, 0.9199], ["Ho", 0.5099, 0.8313, 0.6769], ["Ho", 0.9065, 0.6918, 0.7415], ["O", 0.0498, 0.9936, 0.9617], ["Ho", 0.6589, 0.6158, 0.6765], ["Ho", 0.6984, 0.024, 0.7963], ["Ho", 0.3713, 0.6866, 0.8042], ["O", 0.9083, 0.889, 0.903], ["O", 0.6469, 0.2922, 0.7093], ["Ho", 0.4628, 0.929, 0.864], ["O", 0.7029, 0.8572, 0.9556], ["O", 0.4847, 0.4783, 0.6488], ["Ho", 0.3456, 0.0183, 0.6761], ["O", 0.3273, 0.665, 0.6498], ["O", 0.0495, 0.6796, 0.8913], ["Ho", 0.0445, 0.6636, 0.7969], ["O", 0.2829, 0.9413, 0.8398], ["O", 0.5195, 0.3933, 0.7613], ["O", 0.9442, 0.7061, 0.8383], ["O", 0.9904, 0.9861, 0.6555], ["Ho", 0.6357, 0.1022, 0.7266], ["O", 0.4697, 0.9947, 0.9593], ["O", 0.8057, 0.5761, 0.7826], ["Ho", 0.9861, 0.3214, 0.8187], ["Ho", 0.9319, 0.058, 0.9371], ["Ho", 0.1493, 0.0564, 0.7335], ["Ho", 0.7253, 0.6606, 0.8178], ["Ho", 0.9984, 0.7868, 0.6694], ["O", 0.7206, 0.7154, 0.7237], ["Ho", 0.4995, 0.8524, 0.9317], ["O", 0.8383, 0.3789, 0.9115], ["O", 0.1457, 0.5549, 0.8193], ["O", 0.084, 0.2409, 0.7878], ["Ho", 0.1702, 0.2231, 0.8792], ["Ho", 0.5543, 0.365, 0.9344], ["O", 0.9305, 0.9818, 0.7485], ["Ga", 0.5121, 0.3229, 0.7249], ["O", 0.429, 0.9372, 0.7095], ["O", 0.119, 0.8601, 0.7113], ["O", 0.3498, 0.1733, 0.7094], ["O", 0.158, 0.3527, 0.6514], ["Ho", 0.3156, 0.4883, 0.9357], ["O", 0.6543, 0.7925, 0.6517], ["O", 0.6896, 0.6965, 0.8657], ["Ho", 0.0202, 0.0094, 0.7973], ["O", 0.2784, 0.7858, 0.7762], ["O", 0.6108, 0.8491, 0.7619], ["Ho", 0.3613, 0.0059, 0.7938]]}, "structure_after_r2scan": {"lattice_angstrom": [[9.567, 5.524, 0.0], [-9.567, 5.524, 0.0], [0.0, 0.0, 46.007]], "sites_fractional": [["Ga", 0.9981, 0.5022, 0.6093], ["Ga", 0.1675, 0.8348, 0.6098], ["Ga", 0.9943, 0.0003, 0.6139], ["Ga", 0.1625, 0.3356, 0.6108], ["Ga", 0.3314, 0.6682, 0.6099], ["Ga", 0.3284, 0.1656, 0.611], ["Ga", 0.4944, 0.4995, 0.6106], ["Ga", 0.6639, 0.8283, 0.6122], ["Ga", 0.4956, 0.9997, 0.6117], ["Ga", 0.6624, 0.3329, 0.6022], ["Ga", 0.8239, 0.6635, 0.6071], ["Ga", 0.8315, 0.1737, 0.6135], ["N", 0.165, 0.6683, 0.5955], ["N", 0.3323, 0.0023, 0.596], ["N", 0.1609, 0.1665, 0.5976], ["N", 0.329, 0.5, 0.596], ["N", 0.4996, 0.8348, 0.597], ["N", 0.4949, 0.3323, 0.5957], ["N", 0.6583, 0.6641, 0.5947], ["N", 0.829, 0.0025, 0.5987], ["N", 0.6636, 0.1654, 0.5966], ["N", 0.8312, 0.4987, 0.5946], ["N", 0.9969, 0.8347, 0.5971], ["N", 0.9965, 0.3341, 0.5962], ["Ga", 0.1671, 0.6673, 0.5535], ["Ga", 0.3336, 0.0004, 0.5539], ["Ga", 0.165, 0.1663, 0.5546], ["Ga", 0.3324, 0.5, 0.5538], ["Ga", 0.5004, 0.8333, 0.5544], ["Ga", 0.4972, 0.3333, 0.5528], ["Ga", 0.6647, 0.6668, 0.5532], ["Ga", 0.8329, 0.0002, 0.5553], ["Ga", 0.6667, 0.164, 0.5534], ["Ga", 0.835, 0.5013, 0.5522], ["Ga", 0.0006, 0.8351, 0.5542], ["Ga", 0.9996, 0.3328, 0.554], ["N", 0.0, 0.5, 0.5395], ["N", 0.1667, 0.8333, 0.5395], ["N", 0.0, 0.0, 0.5395], ["N", 0.1667, 0.3333, 0.5395], ["N", 0.3333, 0.6667, 0.5395], ["N", 0.3333, 0.1667, 0.5395], ["N", 0.5, 0.5, 0.5395], ["N", 0.6667, 0.8333, 0.5395], ["N", 0.5, 0.0, 0.5395], ["N", 0.6667, 0.3333, 0.5395], ["N", 0.8333, 0.6667, 0.5395], ["N", 0.8333, 0.1667, 0.5395], ["Ga", 0.0, 0.5, 0.497], ["Ga", 0.1667, 0.8333, 0.497], ["Ga", 0.0, 0.0, 0.497], ["Ga", 0.1667, 0.3333, 0.497], ["Ga", 0.3333, 0.6667, 0.497], ["Ga", 0.3333, 0.1667, 0.497], ["Ga", 0.5, 0.5, 0.497], ["Ga", 0.6667, 0.8333, 0.497], ["Ga", 0.5, 0.0, 0.497], ["Ga", 0.6667, 0.3333, 0.497], ["Ga", 0.8333, 0.6667, 0.497], ["Ga", 0.8333, 0.1667, 0.497], ["N", 0.1667, 0.6667, 0.483], ["N", 0.3333, 1.0, 0.483], ["N", 0.1667, 0.1667, 0.483], ["N", 0.3333, 0.5, 0.483], ["N", 0.5, 0.8333, 0.483], ["N", 0.5, 0.3333, 0.483], ["N", 0.6667, 0.6667, 0.483], ["N", 0.8333, 1.0, 0.483], ["N", 0.6667, 0.1667, 0.483], ["N", 0.8333, 0.5, 0.483], ["N", 0.0, 0.8333, 0.483], ["N", 1.0, 0.3333, 0.483], ["Ga", 0.1667, 0.6667, 0.4405], ["Ga", 0.3333, 1.0, 0.4405], ["Ga", 0.1667, 0.1667, 0.4405], ["Ga", 0.3333, 0.5, 0.4405], ["Ga", 0.5, 0.8333, 0.4405], ["Ga", 0.5, 0.3333, 0.4405], ["Ga", 0.6667, 0.6667, 0.4405], ["Ga", 0.8333, 1.0, 0.4405], ["Ga", 0.6667, 0.1667, 0.4405], ["Ga", 0.8333, 0.5, 0.4405], ["Ga", 0.0, 0.8333, 0.4405], ["Ga", 1.0, 0.3333, 0.4405], ["N", 0.0, 0.5, 0.4266], ["N", 0.1667, 0.8333, 0.4266], ["N", 0.0, 0.0, 0.4266], ["N", 0.1667, 0.3333, 0.4266], ["N", 0.3333, 0.6667, 0.4266], ["N", 0.3333, 0.1667, 0.4266], ["N", 0.5, 0.5, 0.4266], ["N", 0.6667, 0.8333, 0.4266], ["N", 0.5, 0.0, 0.4266], ["N", 0.6667, 0.3333, 0.4266], ["N", 0.8333, 0.6667, 0.4266], ["N", 0.8333, 0.1667, 0.4266], ["Ga", 0.0, 0.5, 0.3841], ["Ga", 0.1667, 0.8333, 0.3841], ["Ga", 0.0, 0.0, 0.3841], ["Ga", 0.1667, 0.3333, 0.3841], ["Ga", 0.3333, 0.6667, 0.3841], ["Ga", 0.3333, 0.1667, 0.3841], ["Ga", 0.5, 0.5, 0.3841], ["Ga", 0.6667, 0.8333, 0.3841], ["Ga", 0.5, 0.0, 0.3841], ["Ga", 0.6667, 0.3333, 0.3841], ["Ga", 0.8333, 0.6667, 0.3841], ["Ga", 0.8333, 0.1667, 0.3841], ["N", 0.1667, 0.6667, 0.3701], ["N", 0.3333, 1.0, 0.3701], ["N", 0.1667, 0.1667, 0.3701], ["N", 0.3333, 0.5, 0.3701], ["N", 0.5, 0.8333, 0.3701], ["N", 0.5, 0.3333, 0.3701], ["N", 0.6667, 0.6667, 0.3701], ["N", 0.8333, 1.0, 0.3701], ["N", 0.6667, 0.1667, 0.3701], ["N", 0.8333, 0.5, 0.3701], ["N", 0.0, 0.8333, 0.3701], ["N", 1.0, 0.3333, 0.3701], ["H", 0.3333, 1.0, 0.348], ["H", 0.1667, 0.1667, 0.348], ["H", 0.3333, 0.5, 0.348], ["H", 0.5, 0.8333, 0.348], ["H", 0.6667, 0.6667, 0.348], ["H", 0.6667, 0.1667, 0.348], ["H", 0.8333, 0.5, 0.348], ["H", 0.0, 0.8333, 0.348], ["H", 1.0, 0.3333, 0.348], ["Ga", 0.0076, 0.4994, 0.0017], ["Ga", 0.1659, 0.829, 0.999], ["Ga", 0.0123, 0.0022, 0.9992], ["Ga", 0.1648, 0.3278, 0.9973], ["Ga", 0.3377, 0.668, 0.998], ["Ga", 0.339, 0.1714, 0.9977], ["Ga", 0.5008, 0.4997, 0.9983], ["Ga", 0.6746, 0.8379, 0.9956], ["Ga", 0.498, 0.0003, 0.9978], ["Ga", 0.6698, 0.3307, 0.0023], ["Ga", 0.8351, 0.6669, 0.0086], ["Ga", 0.834, 0.1635, 0.0007], ["N", 0.1724, 0.6676, 0.0139], ["N", 0.3311, 0.9995, 0.0128], ["N", 0.1744, 0.1694, 0.0139], ["N", 0.3344, 0.4989, 0.0125], ["N", 0.5071, 0.8355, 0.0119], ["N", 0.5051, 0.3369, 0.0137], ["N", 0.6673, 0.669, 0.0126], ["N", 0.8394, 0.9983, 0.0127], ["N", 0.6661, 0.1619, 0.0143], ["N", 0.8383, 0.5007, 0.0151], ["N", 0.0032, 0.8323, 0.015], ["N", 0.0009, 0.33, 0.0143], ["Ga", 0.1685, 0.6676, 0.0562], ["Ga", 0.3334, 0.0007, 0.0554], ["Ga", 0.1686, 0.1681, 0.0558], ["Ga", 0.3324, 0.4994, 0.0552], ["Ga", 0.5011, 0.834, 0.0549], ["Ga", 0.4993, 0.3334, 0.056], ["Ga", 0.6637, 0.6673, 0.0565], ["Ga", 0.8339, 0.9992, 0.0555], ["Ga", 0.666, 0.1646, 0.0564], ["Ga", 0.834, 0.4984, 0.0578], ["Ga", 0.003, 0.8359, 0.0574], ["Ga", 0.0008, 0.3321, 0.0563], ["N", 0.0, 0.5, 0.0704], ["N", 0.1667, 0.8333, 0.0704], ["N", 0.0, 0.0, 0.0704], ["N", 0.1667, 0.3333, 0.0704], ["N", 0.3333, 0.6667, 0.0704], ["N", 0.3333, 0.1667, 0.0704], ["N", 0.5, 0.5, 0.0704], ["N", 0.6667, 0.8333, 0.0704], ["N", 0.5, 0.0, 0.0704], ["N", 0.6667, 0.3333, 0.0704], ["N", 0.8333, 0.6667, 0.0704], ["N", 0.8333, 0.1667, 0.0704], ["Ga", 0.0, 0.5, 0.1129], ["Ga", 0.1667, 0.8333, 0.1129], ["Ga", 0.0, 0.0, 0.1129], ["Ga", 0.1667, 0.3333, 0.1129], ["Ga", 0.3333, 0.6667, 0.1129], ["Ga", 0.3333, 0.1667, 0.1129], ["Ga", 0.5, 0.5, 0.1129], ["Ga", 0.6667, 0.8333, 0.1129], ["Ga", 0.5, 0.0, 0.1129], ["Ga", 0.6667, 0.3333, 0.1129], ["Ga", 0.8333, 0.6667, 0.1129], ["Ga", 0.8333, 0.1667, 0.1129], ["N", 0.1667, 0.6667, 0.1268], ["N", 0.3333, 1.0, 0.1268], ["N", 0.1667, 0.1667, 0.1268], ["N", 0.3333, 0.5, 0.1268], ["N", 0.5, 0.8333, 0.1268], ["N", 0.5, 0.3333, 0.1268], ["N", 0.6667, 0.6667, 0.1268], ["N", 0.8333, 1.0, 0.1268], ["N", 0.6667, 0.1667, 0.1268], ["N", 0.8333, 0.5, 0.1268], ["N", 0.0, 0.8333, 0.1268], ["N", 1.0, 0.3333, 0.1268], ["Ga", 0.1667, 0.6667, 0.1694], ["Ga", 0.3333, 1.0, 0.1694], ["Ga", 0.1667, 0.1667, 0.1694], ["Ga", 0.3333, 0.5, 0.1694], ["Ga", 0.5, 0.8333, 0.1694], ["Ga", 0.5, 0.3333, 0.1694], ["Ga", 0.6667, 0.6667, 0.1694], ["Ga", 0.8333, 1.0, 0.1694], ["Ga", 0.6667, 0.1667, 0.1694], ["Ga", 0.8333, 0.5, 0.1694], ["Ga", 0.0, 0.8333, 0.1694], ["Ga", 1.0, 0.3333, 0.1694], ["N", 0.0, 0.5, 0.1833], ["N", 0.1667, 0.8333, 0.1833], ["N", 0.0, 0.0, 0.1833], ["N", 0.1667, 0.3333, 0.1833], ["N", 0.3333, 0.6667, 0.1833], ["N", 0.3333, 0.1667, 0.1833], ["N", 0.5, 0.5, 0.1833], ["N", 0.6667, 0.8333, 0.1833], ["N", 0.5, 0.0, 0.1833], ["N", 0.6667, 0.3333, 0.1833], ["N", 0.8333, 0.6667, 0.1833], ["N", 0.8333, 0.1667, 0.1833], ["Ga", 0.0, 0.5, 0.2258], ["Ga", 0.1667, 0.8333, 0.2258], ["Ga", 0.0, 0.0, 0.2258], ["Ga", 0.1667, 0.3333, 0.2258], ["Ga", 0.3333, 0.6667, 0.2258], ["Ga", 0.3333, 0.1667, 0.2258], ["Ga", 0.5, 0.5, 0.2258], ["Ga", 0.6667, 0.8333, 0.2258], ["Ga", 0.5, 0.0, 0.2258], ["Ga", 0.6667, 0.3333, 0.2258], ["Ga", 0.8333, 0.6667, 0.2258], ["Ga", 0.8333, 0.1667, 0.2258], ["N", 0.1667, 0.6667, 0.2397], ["N", 0.3333, 1.0, 0.2397], ["N", 0.1667, 0.1667, 0.2397], ["N", 0.3333, 0.5, 0.2397], ["N", 0.5, 0.8333, 0.2397], ["N", 0.5, 0.3333, 0.2397], ["N", 0.6667, 0.6667, 0.2397], ["N", 0.8333, 1.0, 0.2397], ["N", 0.6667, 0.1667, 0.2397], ["N", 0.8333, 0.5, 0.2397], ["N", 0.0, 0.8333, 0.2397], ["N", 1.0, 0.3333, 0.2397], ["H", 0.3333, 1.0, 0.2619], ["H", 0.1667, 0.1667, 0.2619], ["H", 0.3333, 0.5, 0.2619], ["H", 0.5, 0.8333, 0.2619], ["H", 0.6667, 0.6667, 0.2619], ["H", 0.6667, 0.1667, 0.2619], ["H", 0.8333, 0.5, 0.2619], ["H", 0.0, 0.8333, 0.2619], ["H", 1.0, 0.3333, 0.2619], ["O", 0.9963, 0.4879, 0.9619], ["Ho", 0.2632, 0.6973, 0.7334], ["Ho", 0.5002, 0.5932, 0.7449], ["O", 0.1565, 0.3185, 0.9581], ["Ho", 0.4743, 0.2569, 0.8569], ["O", 0.2397, 0.1055, 0.7774], ["Ho", 0.9825, 0.6342, 0.9334], ["O", 0.1102, 0.5073, 0.7029], ["O", 0.8348, 0.2091, 0.653], ["O", 0.5103, 0.9197, 0.8156], ["O", 0.9322, 0.4124, 0.8554], ["O", 0.4338, 0.6723, 0.7095], ["O", 0.2434, 0.078, 0.8943], ["Ga", 0.7466, 0.8856, 0.7371], ["Ho", 0.7965, 0.2066, 0.8792], ["O", 0.2243, 0.4413, 0.8887], ["O", 0.488, 0.9958, 0.6514], ["O", 0.4758, 0.3937, 0.8938], ["Ho", 0.694, 0.7079, 0.9152], ["O", 0.4861, 0.4525, 0.7073], ["O", 0.0367, 0.5825, 0.7507], ["Ho", 0.045, 0.362, 0.7456], ["O", 0.0508, 0.0317, 0.847], ["Ho", 0.1571, 0.574, 0.8674], ["O", 0.3145, 0.3263, 0.843], ["O", 0.7958, 0.8818, 0.8139], ["O", 0.8673, 0.3116, 0.7826], ["O", 0.66, 0.9582, 0.8904], ["O", 0.4933, 0.5694, 0.807], ["Ho", 0.4496, 0.5497, 0.8645], ["O", 0.0051, 0.5147, 0.6491], ["O", 0.3501, 0.8754, 0.9039], ["Ho", 0.1139, 0.8869, 0.8664], ["O", 0.4667, 0.2224, 0.811], ["O", 0.8234, 0.1253, 0.8357], ["O", 0.3259, 0.1681, 0.6507], ["O", 0.8652, 0.25, 0.7161], ["Ho", 0.3394, 0.3232, 0.7959], ["O", 0.5873, 0.1172, 0.7702], ["Ga", 0.8455, 0.3248, 0.9474], ["O", 0.3778, 0.1921, 0.9582], ["O", 0.7995, 0.6382, 0.6456], ["Ga", 0.1634, 0.5176, 0.665], ["O", 0.9558, 0.1498, 0.8928], ["O", 0.3473, 0.6686, 0.9583], ["O", 0.8304, 0.1619, 0.9599], ["O", 0.4826, 0.6607, 0.9075], ["O", 0.8485, 0.5891, 0.697], ["O", 0.1733, 0.846, 0.6498], ["Ho", 0.9197, 0.1235, 0.6833], ["O", 0.1127, 0.2232, 0.711], ["Ho", 0.3063, 0.3148, 0.6786], ["Ho", 0.8326, 0.5342, 0.8703], ["Ho", 0.2881, 0.9917, 0.9351], ["O", 0.0275, 0.8427, 0.7753], ["Ho", 0.8241, 0.9399, 0.8623], ["O", 0.7146, 0.9681, 0.7044], ["Ho", 0.674, 0.3447, 0.7902], ["O", 0.6713, 0.4395, 0.8371], ["O", 0.2889, 0.5405, 0.7601], ["O", 0.6976, 0.3374, 0.963], ["O", 0.5111, 0.5048, 0.9577], ["O", 0.1358, 0.8056, 0.9592], ["Ho", 0.8612, 0.405, 0.6869], ["O", 0.5814, 0.1575, 0.8728], ["O", 0.3739, 0.6935, 0.8522], ["O", 0.7688, 0.5658, 0.9196], ["Ho", 0.5063, 0.8311, 0.6768], ["Ho", 0.9084, 0.6843, 0.7399], ["O", 0.0402, 0.9976, 0.9608], ["Ho", 0.6456, 0.6144, 0.6776], ["Ho", 0.7028, 0.0127, 0.7952], ["Ho", 0.3727, 0.6884, 0.8033], ["O", 0.8956, 0.878, 0.9027], ["O", 0.6346, 0.2798, 0.7073], ["Ho", 0.4665, 0.9276, 0.863], ["O", 0.6981, 0.8507, 0.9544], ["O", 0.4766, 0.474, 0.6497], ["Ho", 0.3301, 0.0078, 0.6784], ["O", 0.3223, 0.6663, 0.6502], ["O", 0.055, 0.6783, 0.8899], ["Ho", 0.0484, 0.6704, 0.7957], ["O", 0.2857, 0.9359, 0.8388], ["O", 0.5189, 0.3839, 0.7616], ["O", 0.9457, 0.7056, 0.8377], ["O", 0.9785, 0.9874, 0.6545], ["Ho", 0.6317, 0.0993, 0.7256], ["O", 0.4704, 0.9902, 0.9586], ["O", 0.8063, 0.5704, 0.782], ["Ho", 0.9926, 0.3255, 0.8172], ["Ho", 0.9112, 0.0387, 0.9351], ["Ho", 0.1335, 0.0592, 0.7357], ["Ho", 0.7261, 0.6568, 0.8168], ["Ho", 0.982, 0.7913, 0.6694], ["O", 0.7266, 0.7183, 0.725], ["Ho", 0.5017, 0.8503, 0.9304], ["O", 0.851, 0.3795, 0.9102], ["O", 0.1472, 0.5575, 0.8185], ["O", 0.1054, 0.2549, 0.7888], ["Ho", 0.1673, 0.2137, 0.8785], ["Ho", 0.5558, 0.3636, 0.9346], ["O", 0.911, 0.0136, 0.7545], ["Ga", 0.5043, 0.3121, 0.7248], ["O", 0.4186, 0.9227, 0.7106], ["O", 0.0815, 0.8735, 0.7108], ["O", 0.3351, 0.1633, 0.7115], ["O", 0.1566, 0.3508, 0.6517], ["Ho", 0.3187, 0.4891, 0.9345], ["O", 0.6485, 0.7912, 0.6516], ["O", 0.6858, 0.6896, 0.8646], ["Ho", 0.0177, 0.0098, 0.7983], ["O", 0.2741, 0.7897, 0.7773], ["O", 0.598, 0.8279, 0.7633], ["Ho", 0.3722, 0.0081, 0.7939]]}, "definitions": "The barrier for holes is the channel's valence edge less the insulator's, and that for electrons is the insulator's conduction edge less the channel's. By our own rule, the glass's valence edge passes over one filled level for every 20 anions, which in oxides usually puts it 0.2 to 0.7 eV under the highest, and with nitrogen can put it further. Its conduction edge passes over up to as many empty levels that are spread over fewer than ten atoms.", "run_times": ["r²SCAN and HSE06 on the channel's crystal in our DFT code (4 atoms): 11 s on 16 vCPUs (Intel Xeon).", "melt, quench and vibrations of the glass with PET-MAD, 6 runs (100 atoms): 1,534 to 1,810 s each on 4 vCPUs (AMD EPYC).", "r²SCAN relaxation of the glass in our DFT code, 6 runs (100 atoms): 187 to 495 s each on 16 vCPUs (AMD EPYC, Intel Xeon).", "levels of the glass in our DFT code, once with HSE06 and twice with dielectric-dependent PBE0, 6 runs (100 atoms): 275 to 605 s each on 16 vCPUs (AMD EPYC, Intel Xeon).", "melt and quench of the insulator on the channel with PET-MAD, 10 runs (282 atoms): 1,036 to 2,032 s each on 16 vCPUs (AMD EPYC, Intel Xeon).", "r²SCAN relaxation of the stack in our DFT code, 10 runs (372 atoms): 515 to 974 s each on 16 vCPUs (Intel Xeon)."]}